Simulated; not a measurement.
{"material": "amorphous Si₈₈B₁₂ oxynitride with 85% N", "family": "silicate glasses and oxynitrides", "design": {"base": "Si", "second": "B", "second_percent": 12, "third": null, "third_percent": 0, "fourth": null, "fourth_percent": 0, "nitrogen": 85}, "nominal_atomic_percent": {"B": 5.08, "N": 49.0, "O": 8.65, "Si": 37.27}, "method": "One cell of this glass, which learned potentials quenched from the melt and DFT then relaxed. One cell's values scatter about the glass's. Springs kept the hot anions from pairing. So fast a quench leaves more disorder than a real glass has, and the composition may really crystallise or unmix. VASP then calculated the cells in r²SCAN+rVV10 at one k-point, without spin. A cell counts as relaxed if no force is over 0.15 eV/Å. A learned potential proposes how the ions follow a strain or a field, and directions in which it slides are pinned. That can leave one cell's modulus a fifth too high. The moduli are Voigt's averages, an upper bound. Neighbours are counted within 1.32 times the cation's usual distance to its three nearest anions, and their means are over the cations. The mean bond length averages each kind of bond's median. The formation energy is from the elements' crystals and molecules, whose runs had their own cutoff and k-meshes, with no correction. The electrons' responses are plain r²SCAN's. The spectrum is of independent electrons on a finer mesh, with the empty bands raised by HSE06's shift. Tauc's line is fitted where α is 30,000 to 200,000 per cm, and no gap is given where it ends well below the cells' lowest transitions. The index is at 633 nm, from ε∞ in a finite field, with that spectrum's dispersion.", "check_against_measurements": {"summary": "Against measurements on dense films and bulk glasses of oxides and oxynitrides, this method's mean error, and its root-mean-square error in a change, were: density 1% low and 5% (45 cases); Young's modulus 18% low and 21% (29 cases); index 1% high and 3% (34 cases); dielectric constant κ 3% low and 37% (76 cases); Tauc gap 13% low and 23% (31 cases, and 1 with no value). Over amorphous materials of all sorts, they were 1% high and 2% for 50 bond lengths, and 1% high and 13% for 53 coordination numbers. No formation energy or thermal conductivity was compared.", "properties": {"density": {"bar": "met", "least_change_taken_as_resolved": "12%"}, "Young's modulus": {"bar": "missed, with an error in a change of 21% (23% among films), against a bar of 11% and 64% for predicting no change", "least_change_taken_as_resolved": "26%"}, "refractive index": {"bar": "missed, with an error in a change of 4.1% among films, against a bar of 3.5% and 19% for predicting no change", "least_change_taken_as_resolved": "7%"}, "dielectric constant κ": {"bar": "missed, with an error in a change of 37% (45% among films), against a bar of 15% and 90% for predicting no change", "least_change_taken_as_resolved": "45%"}, "Tauc gap": {"bar": "missed, with an error in a change of 23%, against a bar of 9% and 39% for predicting no change", "least_change_taken_as_resolved": "26%"}, "mean bond length": {"bar": "missed, with an error in a change of 2.7% among films, against a bar of 2% and 22% for predicting no change", "least_change_taken_as_resolved": "4%"}, "mean coordination number": {"bar": "missed, with an error in a change of 13% (15% among films), against a bar of 10% and 69% for predicting no change", "least_change_taken_as_resolved": "17%"}}}, "atoms_in_the_cell": {"B": 5, "N": 49, "O": 8, "Si": 37}, "density_g_per_cm3": 3.036, "youngs_modulus_gpa": 249.637, "mean_coordination": 3.905, "mean_bond_length_angstrom": 1.708, "formation_energy_ev_per_atom": -1.28, "static_dielectric_constant": 7.77, "refractive_index": 1.994, "tauc_gap_ev": 4.444, "bulk_modulus_gpa": 162.436, "shear_modulus_gpa": 100.347, "electronic_dielectric_constant": 3.872, "hse06_gap_between_levels_at_gamma_ev": 4.616, "failures": [], "structure_from_the_learned_potential": {"cubic_cell_side_angstrom": 10.147, "positions_angstrom": {"B": [[9.609, 7.101, 7.878], [4.955, 6.786, 1.87], [1.503, 0.165, 8.495], [0.666, 1.314, 2.542], [5.779, 7.354, 8.411]], "N": [[0.531, 7.893, 4.238], [8.609, 8.369, 1.931], [5.675, 0.392, 8.95], [9.946, 1.48, 5.676], [2.163, 6.79, 8.77], [3.882, 7.122, 0.964], [2.463, 2.227, 6.186], [9.577, 7.273, 9.338], [0.28, 3.354, 0.213], [4.015, 1.728, 0.937], [8.141, 9.42, 9.437], [2.127, 0.35, 4.723], [6.914, 7.422, 0.501], [10.028, 5.849, 7.259], [6.386, 0.029, 1.448], [7.249, 5.072, 6.947], [5.618, 5.903, 8.968], [8.069, 4.735, 0.168], [3.442, 4.448, 10.051], [3.511, 8.446, 4.628], [9.381, 8.223, 7.038], [3.875, 2.3, 8.376], [0.357, 1.05, 8.637], [4.754, 0.781, 3.694], [10.038, 0.272, 3.128], [9.54, 5.122, 2.709], [2.628, 10.003, 9.419], [6.867, 7.805, 7.525], [8.215, 1.789, 10.137], [8.782, 3.119, 7.804], [1.114, 2.533, 3.41], [7.03, 4.389, 3.882], [8.15, 6.76, 4.999], [6.091, 3.307, 9.035], [1.057, 8.135, 1.274], [5.979, 2.787, 2.353], [5.6, 5.475, 1.68], [4.536, 7.894, 8.724], [4.409, 4.396, 6.828], [1.803, 4.212, 7.992], [0.956, 5.541, 0.548], [1.055, 1.095, 1.156], [5.593, 7.761, 2.868], [4.131, 0.002, 7.044], [9.411, 4.255, 5.084], [2.476, 6.088, 5.783], [7.44, 1.344, 4.26], [3.05, 9.585, 2.121], [5.37, 6.63, 5.505]], "O": [[1.594, 9.786, 7.223], [5.817, 1.73, 6.227], [8.546, 9.283, 4.857], [8.876, 2.712, 2.734], [4.3, 4.665, 4.004], [2.544, 6.781, 3.052], [8.099, 0.486, 7.197], [6.053, 9.245, 5.151]], "Si": [[4.138, 5.42, 5.486], [1.693, 4.289, 9.783], [9.991, 3.664, 3.558], [1.348, 1.846, 4.966], [7.374, 2.766, 3.335], [6.807, 8.524, 1.911], [8.992, 0.628, 4.492], [8.428, 5.344, 4.082], [5.565, 4.38, 2.979], [6.654, 5.75, 0.349], [2.662, 7.911, 1.855], [5.24, 1.26, 2.091], [5.094, 1.319, 7.629], [10.037, 1.716, 0.012], [9.654, 4.735, 0.985], [7.055, 0.452, 10.022], [2.154, 7.31, 4.545], [1.621, 5.793, 7.363], [4.165, 9.52, 8.644], [3.072, 3.319, 7.316], [3.355, 9.931, 3.758], [0.956, 7.057, 10.039], [8.042, 9.09, 7.759], [8.478, 8.06, 0.202], [3.801, 6.416, 9.509], [9.388, 1.538, 7.325], [0.003, 8.71, 2.616], [7.831, 3.262, 9.341], [9.342, 7.97, 5.319], [2.665, 0.578, 0.838], [2.694, 0.447, 6.335], [4.369, 2.999, 9.854], [8.938, 4.508, 6.767], [5.152, 8.023, 4.538], [5.992, 0.72, 4.916], [6.928, 6.609, 6.227], [5.835, 4.55, 7.831]]}}, "structure_relaxed_by_dft": {"cubic_cell_side_angstrom": 10.143, "positions_angstrom": {"B": [[9.598, 7.1, 7.878], [4.949, 6.776, 1.874], [1.493, 0.15, 8.494], [0.663, 1.323, 2.545], [5.786, 7.356, 8.424]], "N": [[0.531, 7.894, 4.245], [8.604, 8.358, 1.931], [5.669, 0.392, 8.951], [9.944, 1.489, 5.672], [2.167, 6.775, 8.764], [3.879, 7.107, 0.972], [2.466, 2.224, 6.183], [9.575, 7.261, 9.339], [0.281, 3.356, 0.201], [4.011, 1.727, 0.938], [8.143, 9.421, 9.429], [2.129, 0.351, 4.716], [6.91, 7.417, 0.493], [10.021, 5.852, 7.252], [6.377, 0.026, 1.451], [7.251, 5.068, 6.942], [5.617, 5.894, 8.964], [8.068, 4.735, 0.156], [3.445, 4.453, 10.037], [3.509, 8.442, 4.638], [9.375, 8.223, 7.04], [3.867, 2.302, 8.377], [0.354, 1.047, 8.631], [4.752, 0.784, 3.696], [10.036, 0.279, 3.132], [9.535, 5.122, 2.705], [2.617, 9.992, 9.42], [6.868, 7.796, 7.534], [8.212, 1.789, 10.131], [8.782, 3.116, 7.798], [1.119, 2.54, 3.407], [7.032, 4.392, 3.877], [8.143, 6.771, 4.992], [6.09, 3.298, 9.024], [1.052, 8.131, 1.281], [5.976, 2.785, 2.353], [5.604, 5.473, 1.679], [4.536, 7.889, 8.731], [4.41, 4.39, 6.823], [1.797, 4.209, 7.985], [0.963, 5.537, 0.547], [1.044, 1.099, 1.157], [5.586, 7.752, 2.868], [4.13, 0.003, 7.045], [9.413, 4.265, 5.082], [2.48, 6.079, 5.778], [7.435, 1.346, 4.257], [3.051, 9.582, 2.119], [5.367, 6.627, 5.504]], "O": [[1.592, 9.77, 7.219], [5.808, 1.734, 6.228], [8.543, 9.289, 4.856], [8.875, 2.706, 2.733], [4.297, 4.662, 4.0], [2.547, 6.786, 3.057], [8.087, 0.493, 7.188], [6.052, 9.244, 5.153]], "Si": [[4.14, 5.414, 5.482], [1.699, 4.289, 9.771], [9.995, 3.668, 3.552], [1.354, 1.849, 4.959], [7.37, 2.767, 3.336], [6.801, 8.515, 1.911], [8.988, 0.637, 4.491], [8.429, 5.351, 4.081], [5.567, 4.38, 2.975], [6.649, 5.743, 0.344], [2.661, 7.906, 1.851], [5.236, 1.255, 2.09], [5.085, 1.321, 7.631], [10.027, 1.717, 0.008], [9.654, 4.736, 0.981], [7.053, 0.451, 10.019], [2.156, 7.311, 4.551], [1.62, 5.793, 7.358], [4.158, 9.511, 8.644], [3.071, 3.317, 7.311], [3.356, 9.926, 3.758], [0.96, 7.055, 10.037], [8.037, 9.091, 7.753], [8.477, 8.06, 0.197], [3.804, 6.401, 9.512], [9.384, 1.538, 7.317], [10.141, 8.714, 2.62], [7.833, 3.261, 9.329], [9.335, 7.976, 5.325], [2.66, 0.58, 0.839], [2.692, 0.435, 6.329], [4.369, 2.999, 9.85], [8.941, 4.509, 6.767], [5.15, 8.021, 4.539], [5.987, 0.724, 4.916], [6.925, 6.608, 6.226], [5.837, 4.543, 7.819]]}}, "run_times": ["melt and quench on the learned potential PET-MAD-S 1.6 (with VASP's single points, to correct its pressure), 6 runs (97 to 99 atoms): 3,189 to 4,497 s each on 4 vCPUs (Intel Xeon).", "r²SCAN+rVV10 relaxation in VASP, 6 runs (97 to 99 atoms): 163 to 507 s each on 16 vCPUs (AMD EPYC, Intel Xeon).", "r²SCAN response to a field in VASP, 4 runs (97 to 99 atoms): 608 to 880 s each on 16 vCPUs (AMD EPYC).", "r²SCAN+rVV10 force constants in VASP, 4 runs (97 to 99 atoms): 382 to 619 s each on 16 vCPUs (AMD EPYC, Intel Xeon).", "r²SCAN+rVV10 elastic constants in VASP, 6 runs (97 to 99 atoms): 424 to 892 s each on 16 vCPUs (AMD EPYC, Intel Xeon).", "HSE06 levels in VASP, 4 runs (97 to 99 atoms): 65 to 130 s each on 16 vCPUs (AMD EPYC, Intel Xeon).", "r²SCAN optical spectrum in VASP, 4 runs (97 to 99 atoms): 202 to 447 s each on 16 vCPUs (AMD EPYC, Intel Xeon)."]}